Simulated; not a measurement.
{"formula": "Ni3Sn2", "space_group": "Pnma", "property": "relaxed structure and formation energy", "method": {"name": "r²SCAN", "program": "dft", "known_error": "On alloys and other crystals with few anions or none in our tests, it missed measured formation enthalpies by 0.05 eV per atom and volumes by 1.5% on average."}, "notes": ["A learned potential took the relaxation's first steps, and DFT finished it. No distortion of lower symmetry was looked for, except any that an order of spins or orbitals brings, so the crystal may be unstable against one.", "The values with spin–orbit coupling rest on a further run, with no atom moved. All the others leave it out.", "The hull is built from a list of measured and predicted phases of these elements, in the same method. Most of those were relaxed by a learned potential and then loosely by DFT, which in a few left the potential's cell as it was.", "In our tests the cohesive energies of 22 transition metals missed by 0.4 eV per atom on average, and a compound carries its elements' errors in proportion.", "The states at the Fermi level are averaged over about 0.1 eV.", "A label such as Ni1 counts that element's sites, in the structure's order.", "The formation energy is relative to ferromagnetic fcc Ni and grey Sn.", "r²SCAN puts grey tin, the reference for Sn, about 0.1 eV per atom too far below white tin, the metal (against the real difference in Mehl et al., arXiv:2010.07168). So a metal's formation energy can be about 0.1 eV too high for each Sn atom, as our fit to measured intermetallics also finds, with a wide scatter. That changes its energy above the hull only where elemental Sn is a competing phase."], "values": {"formation_energy_eV_per_atom": -0.215, "energy_above_hull_meV_per_atom": 0, "cohesive_energy_eV_per_atom": 4.31, "band_gap_eV": 0.0, "states_at_fermi_level_per_eV_per_atom": 0.58, "unenhanced_sommerfeld_coefficient_mJ_per_K2_per_mol_of_atoms": 1.38, "density_g_per_cm3": 9.25, "volume_Å3_per_atom": 14.85, "magnetic_order": "none", "formation_energy_with_spin_orbit_eV_per_atom": -0.213, "band_gap_with_spin_orbit_eV": 0.0, "states_at_fermi_level_with_spin_orbit_per_eV_per_atom": 0.58, "dimensions_of_bonding": 3, "is_polar": false, "nearest_neighbours_Å": {"Ni–Sn": 2.48, "Ni–Ni": 2.54}, "neighbours": {"Ni1": "5 Sn at 2.48 to 2.58 Å and 6 Ni (2 at 2.63, 2 at 2.65 and 2 at 2.68 Å)", "Ni2": "5 Ni at 2.54 to 2.68 Å and 6 Sn at 2.61 to 2.88 Å", "Sn1": "9 Ni at 2.56 to 2.70 Å", "Sn2": "8 Ni at 2.48 to 2.88 Å and 2 Sn at 3.14 Å"}, "lowest_mixture_of_other_formulas": [{"formula": "Ni4Sn3", "space_group": "Pm", "share_of_atoms": 0.84, "formation_energy_eV_per_atom": -0.214, "structure_is_from": "the Materials Project"}, {"formula": "Ni3Sn", "space_group": "Pm-3m", "share_of_atoms": 0.16, "formation_energy_eV_per_atom": -0.129, "structure_is_from": "the Materials Project"}], "energy_above_that_mixture_meV_per_atom": -15}, "measured": ["Measured on Ni3Sn2 (γ): formation enthalpy -192.3 kJ/mol.", "Measured on Ni3Sn2 (phase not stated): formation enthalpy -157 kJ/mol, or -0.325 eV/atom (298 K).", "Measured on Ni3Sn2 (phase not stated): formation enthalpy -156 kJ/mol (298 K)."], "structure": {"cell": {"a": 7.095, "b": 5.16, "c": 8.114}, "sites": [["Ni", "4c", 0.0923, 0.25, 0.1277], ["Ni", "8d", 0.2356, 0.5041, 0.876], ["Sn", "4c", 0.4039, 0.25, 0.6406], ["Sn", "4c", 0.4395, 0.25, 0.0962]], "relaxed_in": "r²SCAN", "before_relaxation": {"source": "a calculated one from the Materials Project", "space_group": "Pnma", "cell": {"a": 7.099, "b": 5.16, "c": 8.119}, "sites": [["Ni", "4c", 0.0921, 0.25, 0.1281], ["Ni", "8d", 0.2356, 0.504, 0.8764], ["Sn", "4c", 0.4042, 0.25, 0.6408], ["Sn", "4c", 0.4395, 0.25, 0.096]]}}, "notes_on_the_results": {"notes": ["Learned potentials relaxed some other structures of this formula and put them higher, and DFT didn't calculate them, so one may still be lower. The nearest are in space groups R-3m and Cmcm, and are estimated to lie about 35 and 110 meV per atom higher.", "The relaxed crystal is itself among the listed phases, one from the Materials Project, and the Materials Project or the COD lists a sample in its space group.", "No lower state came from starting with parallel or opposed spins."]}, "run_times": {"relaxation_and_ground_state": ["r²SCAN single point, 2 runs (20 atoms): 22 s (120 k-points, light settings) and 57 s (36 k-points, spin-polarised) on 4 vCPUs (AMD EPYC).", "r²SCAN single point, 9 runs (20 atoms): from 15 s to 3.8 min (both of those: 120 k-points, spin-polarised, light settings) on 16 vCPUs (AMD EPYC), summing to 11 min.", "r²SCAN relaxation (20 atoms, 144 k-points, 6 steps): 2.1 min on 16 vCPUs (Intel Xeon).", "r²SCAN single point with band energies (20 atoms, 160 k-points, bands at 162 k-points): 32 s on 16 vCPUs (AMD EPYC).", "r²SCAN single point with density of states (20 atoms, 64 k-points, 512-point k-mesh for the density of states): 16 s on 16 vCPUs (AMD EPYC).", "r²SCAN+SOC single point with density of states (20 atoms, 64 k-points, 512-point k-mesh for the density of states): 7.5 min on 16 vCPUs (AMD EPYC).", "Together these used 5.8 vCPU-hours."]}}